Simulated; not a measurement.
{"formula": "Sc3SnC", "space_group": "Pm-3m", "property": "dilute substitutional solute", "of": {"solute": "Sb"}, "method": {"name": "r²SCAN supercell, relaxed in a fixed cell and corrected for its strain", "program": "dft", "known_error": "In pure non-magnetic metals, plain r²SCAN missed 22 measured heats of solution by 0.13 eV on average and up to 0.5, 32 changes of volume by 0.6 Å³ and up to 3.8, with transition metals' the worst, and 18 bindings with a vacancy by 0.07 eV and up to 0.2, and all three heats at saturation were 0.3 to 0.7 eV too high; no compound was checked."}, "notes": ["One atom of Sb took the place of one of Sn or C or Sc in a supercell of 50 atoms that repeats every 10.1 Å, and the atoms were relaxed in the fixed cell. Each of three unlike sites was calculated.", "Only the kinds of vacancy beside the solute were calculated, and the host's commonest may be another.", "The values leave out spin–orbit coupling."], "structure": {"cell": {"a": 4.523}, "sites": [["Sc", "3c", 0, 0.5, 0.5], ["Sn", "1a", 0, 0, 0], ["C", "1b", 0.5, 0.5, 0.5]], "relaxed_in": "r²SCAN", "starting_structure": "a calculated one from the Materials Project"}, "values": {"replaces": "Sn", "heat_of_solution_from_its_element_eV": -2.78, "chemical_potential_of_the_replaced_atom_for_that_heat_from_its_element_eV": -2.75, "heat_of_solution_at_saturation_eV": -0.05, "change_of_volume_Å3_per_solute_atom": -0.8, "strongest_binding_with_a_neighbouring_vacancy_eV": 0.23, "that_vacancy_is_of": "Sc"}, "ground_state": {"method": "r²SCAN", "program": "dft", "energy_above_hull_meV_per_atom": 0, "magnetic_order": "none"}, "notes_on_the_results": {"notes": ["Its heat of solution on Sn is −2.78 eV, counted from rhombohedral Sb (space group R-3m), so dissolving it gives off heat. That is for the growth of the host that favours the solute most, with a chemical potential, counted from the element at 0 K, of −2.75 eV for Sn, in equilibrium with elemental Sc and solid Sc₂C (structure by analogy). The heat would be 2.09 eV on C and 2.52 eV on Sc, in the growth that favours each. So those differences needn't be site preferences. The Sb prefers the site of Sn to that of C by 5.59 eV where the host is grown poorest in Sn, the site of Sn to that of C by 4.16 eV where it is poorest in C, and the site of Sn to that of Sc by 2.70 eV where it is poorest in Sc. At saturation the heat on Sn is −0.05 eV, with chemical potentials, counted from the elements at 0 K, of −1.73 eV for Sb and −1.75 eV for Sn, in equilibrium with solid Sc₃CSb from OQMD. That heat depends on how stable solid Sc₃CSb really is, for which only a predicted structure was used. With little or no cost even then, it may dissolve far beyond the dilute limit, or form a compound that isn't listed.", "With the Sb on Sn, relaxing moves the nearest atoms: 12 Sc by 0.01 Å outwards. The Sb stays on the site, and as nearest neighbours has 12 Sc at 3.20 Å. By the cell's stress and the host's bulk modulus, each atom of Sb would shrink the crystal by 0.8 Å³, or 4% of a mean atom's volume. This state has no moments, and no run started with one on the solute.", "On C the Sb would change the volume by +42.2 Å³, and has 6 Sc at 2.55 Å. On Sc it would change the volume by +8.3 Å³, and has 2 C at 2.40 Å.", "Its binding energy with a vacancy of Sc at 3.20 Å is 0.23 eV, so they attract. There the Sb, which is on Sn, moves 0.05 Å away from the empty site. That is counted from the solute and the vacancy in cells of their own, with every cell corrected for its strain.", "No site between the atoms was calculated. Each cell was relaxed again after the Sb, or a lone vacancy's neighbour, had been pushed 0.3 Å off its place, so that no symmetry could hold it. That gained no more than 0.02 eV. A lower form may still have been missed. Zero-point motion and the entropy of vibrations are left out."]}, "run_times": {"this_property": ["Choice of a supercell: 3 s on 16 vCPUs (AMD EPYC).", "r²SCAN single point, 3 runs (5 atoms, 1,800 k-points): 44 s each on 4 vCPUs (AMD EPYC), summing to 2.2 min.", "r²SCAN single point, 10 runs: from 52 s (50 atoms, 3×3×3 k-mesh, spin-polarised) to 3.8 min (50 atoms, 180 k-points) on 16 vCPUs (AMD EPYC), summing to 20 min.", "r²SCAN relaxation in a fixed cell, 15 runs (3×3×3 k-mesh): from 27 s (50 atoms, 3 steps) to 87 s (50 atoms, 5 steps) on 16 vCPUs (AMD EPYC), summing to 13 min.", "Together these used 9.1 vCPU-hours.", "Its runs, timed or not, include those on the perfect crystal, but not any shared ones behind its elements' energies and its competing phases."]}}